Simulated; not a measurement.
{"formula": "Ba3FeS5", "space_group": "Pnma", "property": "magnetic ground state among collinear orders", "method": {"name": "r²SCAN+rVV10", "program": "dft", "known_error": "On metals of V to Ni other than oxides and halides in our tests, it told rightly whether a magnet has a net moment or is an antiferromagnet in 82 of 96, made strong magnets' net moments 14% too large on average, and gave moments to 13 of 22 that have no magnetic order. Its competing phases and elements may have used one too. Put on one zero, their energies agreed within 0.13 meV per atom in nine of ten, but about one magnetic run in fifty ended in another state."}, "notes": ["The moments are spins alone, and a site's is that within a sphere whose radius is about 0.4 of its atom's shortest bond.", "A label such as S1 counts that element's sites, in the structure's order.", "The polarisation is averaged over about 0.1 eV.", "Without a U, r²SCAN+rVV10 can turn an insulating sulfide or selenide with moments into a metal, as r²SCAN did GaV₄S₈ in our tests, though most such metals had no gap in HSE06 either.", "r²SCAN+rVV10 can give a metal moments that are too large, or that the real one lacks, and can choose the wrong order."], "caution": "Some of these results are doubtful; see the notes after them.", "structure": {"cell": {"a": 11.798, "b": 9.639, "c": 8.462}, "sites": [["Ba", "4c", 0.0205, 0.25, 0.0981], ["Ba", "8d", 0.1797, 0.0177, 0.5838], ["Fe", "4c", 0.4056, 0.25, 0.8082], ["S", "4c", 0.2229, 0.25, 0.8599], ["S", "4c", 0.2597, 0.25, 0.3216], ["S", "4c", 0.5019, 0.25, 0.0272], ["S", "8d", 0.0538, 0.5543, 0.1907]], "relaxed_in": "r²SCAN+rVV10", "starting_structure": "a calculated one from the Materials Project"}, "values": {"magnetic_order": "ferromagnetic", "kind_of_order_is_decided_in_this_method": true, "net_moment_μB_per_formula_unit": 4.0, "magnetisation_T": 0.19, "site_moments_μB": {"Fe": 3.17, "S1": 0.1, "S2": -0.16, "S3": 0.03, "S4": 0.1}, "spin_polarisation_at_fermi_level_percent": 100, "whole_band_gap_of_the_insulating_spin_eV": 1.71, "list_of_orders": [{"order": "parallel spins", "energy_meV_per_magnetic_atom": 0}, {"order": "spins opposed in all of the Fe–Fe pairs at 5.98 Å and half at 6.22 Å", "energy_meV_per_magnetic_atom": 11.3}, {"order": "spins opposed in none of the Fe–Fe pairs at 5.98 Å and 1/4 at 6.22 Å", "energy_meV_per_magnetic_atom": 18.8}, {"order": "spins opposed in none of the Fe–Fe pairs at 5.98 Å and all at 6.22 Å", "energy_meV_per_magnetic_atom": 23}]}, "ground_state": {"method": "r²SCAN+rVV10", "program": "dft", "energy_above_hull_meV_per_atom": 16}, "notes_on_the_results": {"notes": ["By their coarse meshes of k-points, the list's energies can be several meV off.", "Learned potentials relaxed some other structures of this formula and put them higher, and DFT didn't calculate them, so one may still be lower.", "This is the lowest state found from 11 collinear starts. The list's distances and energies, per Fe, are from rougher runs with fewer k-points, on the structure relaxed from parallel spins. With the two compared states relaxed and with the full k-points, the best other state lies 8.3 meV per Fe higher. The list leaves out further states, from +28 up.", "The ground state's Fermi level lies about 0.5 eV below a gap of about 0.6 eV, with 4 holes between them for every 36 atoms. It is a half-metal, with its gap in the minority spin."]}}